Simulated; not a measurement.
{"formula": "TiCrRuAl", "space_group": "F-43m", "property": "magnetic ordering temperature, exchange couplings and magnons", "method": {"name": "r²SCAN linear response, with a classical Monte Carlo", "program": "The DFT code and UppASD 6.0.2", "known_error": "On insulators it came within a fifth of the measured ordering temperature for 10 of 16 in our first test, but within a quarter for only 3 of 11 in a second, where it gave 0.5 to 5 times the measured one."}, "notes": ["The spins are turned slightly, with all the electrons free to relax, and the energy is mapped on E = −Σ J e·e over pairs of unit vectors, so a positive J favours parallel spins.", "The magnons are from linear spin-wave theory without anisotropy.", "The response is on a k-mesh of 512 points, with 52 empty bands and a smearing of 0.05 eV.", "The Curie–Weiss temperature is much rougher than an ordering temperature, and can have the wrong sign where couplings compete.", "A coupling's neighbours are the number of such pairs that an atom of its first site has, on average.", "With the same couplings, quantum spins S would have mean-field and Curie–Weiss temperatures (S + 1)/S times as large as these classical ones.", "For Cr, Mn, Fe and Ni, r²SCAN's couplings are about 1.1 to 1.7 times too strong (judging by Alaei et al., arXiv:2504.15764). Classical spins order too low, which partly hides that in the temperature.", "The remaining notes are on the crystal's structure and ground state.", "r²SCAN can choose the wrong magnetic order, or give one to a crystal that really has none."], "caution": "Some of these results are doubtful; see the notes after them.", "structure": {"cell": {"a": 6.101}, "sites": [["Ti", "4a", 0, 0, 0], ["Cr", "4c", 0.25, 0.25, 0.25], ["Ru", "4d", 0.75, 0.75, 0.75], ["Al", "4b", 0.5, 0.5, 0.5]], "relaxed_in": "r²SCAN", "starting_structure": "a calculated one from the Open Quantum Materials Database"}, "values": {"curie_temperature_K": 745, "mean_field_temperature_K": 967, "curie_weiss_temperature_K": 967, "model_keeps_the_order": true, "magnon_bandwidth_meV": 280, "spin_wave_stiffness_meV_Å2": 485, "exchange_stiffness_pJ_per_m": 10, "mean_spins_with_what_they_induce_μB": {"Cr": 2.99}, "chief_couplings": [{"pair": "Cr–Cr", "distance_Å": 4.31, "neighbours": 12, "J_meV": 24.4}, {"pair": "Cr–Cr", "distance_Å": 6.1, "neighbours": 6, "J_meV": -10.8}, {"pair": "Cr–Cr", "distance_Å": 7.47, "neighbours": 24, "J_meV": 0.9}]}, "ground_state": {"method": "r²SCAN", "program": "dft", "energy_above_hull_meV_per_atom": 0, "magnetic_order": "ferromagnetic"}, "notes_on_the_results": {"notes": ["In this calculation it is an insulator, with a gap of 0.21 eV. That is judged on a k-mesh, between whose points so narrow a gap may close. The moment on Ti (0.23 μB) counts as induced, and not as a spin.", "All of one atom's couplings add up to: Cr +250 meV. The model fades them out between 7 and 14 Å, and each sum is of the faded ones, though the chief couplings are given whole.", "In the model this order is stable against every small turn, so no spiral, canting or other order lies lower.", "The remaining notes are on the crystal's structure and ground state.", "Calculated moments can open a gap as narrow as this crystal's in one that is really a metal, as r²SCAN's do in TaSe₂, though a real gap may also be wider."]}, "run_times": {"this_property": ["r²SCAN single point (4 atoms, 7×7×7 k-mesh, spin-polarised, light settings): 6 s on 4 vCPUs (AMD EPYC).", "r²SCAN single point with exchange couplings (4 atoms, 8×8×8 k-mesh, spin-polarised): 49 s on 4 vCPUs (AMD EPYC).", "UppASD, classical Heisenberg Monte Carlo temperature scan with the model's ground state and spin waves (1 spin and 100 couplings per cell, supercells of some thousands of spins): 32 s on 16 vCPUs (AMD EPYC).", "Together these used 12 vCPU-minutes."]}}